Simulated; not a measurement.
{"formula": "ZrNb5Mo6", "space_group": "Immm", "property": "electric field gradients and quadrupole couplings", "method": {"name": "r²SCAN", "program": "dft", "known_error": "In our tests on 74 crystals, 83 quadrupole couplings of various elements lay typically 10% from the measured ones, and within 25% four times in five, though small ones can be far off."}, "caution": "Some of these results are doubtful; see the notes after them.", "values": {"sites": null}, "structure": {"cell": {"a": 4.578, "b": 6.475, "c": 13.721}, "sites": [["Zr", "2a", 0, 0, 0], ["Nb", "2d", 0.5, 0, 0.5], ["Nb", "4i", 0, 0, 0.3332], ["Nb", "4j", 0.5, 0, 0.1674], ["Mo", "4h", 0, 0.2443, 0.5], ["Mo", "8l", 0, 0.2529, 0.169]], "relaxed_in": "r²SCAN", "starting_structure": "a calculated one from the Alexandria database"}, "ground_state": {"method": "r²SCAN", "program": "dft", "energy_above_hull_meV_per_atom": 43, "magnetic_order": "none"}, "notes_on_the_results": {"notes": ["The gradients are for atoms at rest. Vzz is the tensor's principal value of largest size, in 10²¹ V/m², and η its asymmetry. C_Q is the size of eQVzz/h, for ⁹³Nb, which has spin 9/2 and Q = −320 mb (Stone, IAEA, INDC(NDS)-0833, 2021). A site's number counts its element's sites in the structure's order. None is given as a value, since a gradient at Nb didn't settle.", "At Nb1, Vzz = ±0.98 and η = 1.00, so ⁹³Nb has C_Q = 7.58 MHz and its highest NQR line at 1.16 MHz.", "The gradient at Nb2 didn't settle, since its Vzz of about +0.36 changes by 0.12 on a coarser mesh of k-points.", "At Nb3, Vzz = −0.40 along b and η = 0.74, so ⁹³Nb has C_Q = 3.07 MHz and its highest NQR line at 0.489 MHz. A coarser mesh of k-points changes it by 24%.", "By Löwdin's projections, Nb1's d orbitals hold 4.26 electrons, and dxy + dx²−y² − (dxz + dyz)/2 − dz² is −0.01, with z along the axis of Vzz; Nb3's d orbitals hold 4.26 electrons, and dxy + dx²−y² − (dxz + dyz)/2 − dz² is 0.00, with z along the axis of Vzz. These counts move charge from anions to cations, so they compare only between sites with like neighbours, and to about 0.03 electron. A positive imbalance makes Vzz more positive, but uneven p orbitals, which aren't counted, often outweigh it.", "Vzz at other sites: Zr −0.91, Mo1 +2.18, Mo2 +1.81.", "At another element's site that isn't called unsure, a coarser mesh of k-points may change the gradient by up to a quarter, or by 0.04 × 10²¹ V/m² where it is small."]}, "run_times": {"this_property": ["r²SCAN single point with electric field gradients, 2 runs (12 atoms): 9 s (480 k-points) and 22 s (960 k-points) on 16 vCPUs (AMD EPYC).", "r²SCAN single point (12 atoms, 480 k-points): 13 s on 16 vCPUs (AMD EPYC).", "Together these used 12 vCPU-minutes."]}}